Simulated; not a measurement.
{"formula": "LaRhO3", "space_group": "Pnma", "property": "electric field gradients and quadrupole couplings", "method": {"name": "r²SCAN", "program": "dft", "known_error": "In our tests on 74 crystals, 83 quadrupole couplings of various elements lay typically 10% from the measured ones, and within 25% four times in five, though small ones can be far off."}, "notes": ["The gradients are for atoms at rest. Vzz is the tensor's principal value of largest size. A coupling is the size of eQVzz/h, for the isotope's tabulated quadrupole moment Q (Stone, IAEA, INDC(NDS)-0833, 2021). A site's number counts its element's sites in the structure's order."], "caution": "The crystal's structure or ground state is in some doubt; see the notes after the results.", "values": {"sites": {"La": {"Vzz_1e21_V_per_m2": -10.1, "asymmetry": 0.39, "Vzz_axis": "at 62° to its shortest bond (to O)", "isotope": "139La", "quadrupole_coupling_size_MHz": 50.3, "highest_NQR_line_MHz": 10.6}, "Rh": {"Vzz_1e21_V_per_m2": -1.87, "asymmetry": 0.7}, "O1": {"Vzz_1e21_V_per_m2": 11.3, "asymmetry": 0.4, "isotope": "17O", "quadrupole_coupling_size_MHz": 6.99, "highest_NQR_line_MHz": 2.04}, "O2": {"Vzz_1e21_V_per_m2": 11.5, "asymmetry": 0.25, "isotope": "17O", "quadrupole_coupling_size_MHz": 7.13, "highest_NQR_line_MHz": 2.11}}}, "structure": {"cell": {"a": 5.75, "b": 7.904, "c": 5.517}, "sites": [["La", "4c", 0.0616, 0.25, 0.4843], ["Rh", "4a", 0, 0, 0], ["O", "4c", 0.476, 0.25, 0.5967], ["O", "8d", 0.2005, 0.5494, 0.6953]], "relaxed_in": "r²SCAN", "starting_structure": "a measured one from the Crystallography Open Database"}, "ground_state": {"method": "r²SCAN", "program": "dft", "energy_above_hull_meV_per_atom": 0, "magnetic_order": "none"}, "notes_on_the_results": {"notes": ["The remaining notes are on the crystal's structure and ground state.", "Learned potentials relaxed some other structures of this formula and put them higher, and DFT didn't calculate them, so one may still be lower.", "In our tests on compounds of Rh, Ir, Pd, Pt or Au with oxygen or a halogen, so narrow a gap in r²SCAN was typically 45 to 65% narrower than HSE06's, which may itself be too wide."]}, "run_times": {"this_property": ["r²SCAN single point with electric field gradients (20 atoms, 150 k-points): 13 s on 4 vCPUs (AMD EPYC)."]}}